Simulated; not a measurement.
{"formula": "Ba2P6O17", "space_group": "P2_1", "property": "band gap", "method": {"name": "HSE06, without phonons or spin–orbit coupling, but for the values that name the coupling", "program": "dft"}, "caution": "The crystal's structure or ground state is in some doubt; see the notes after the results.", "structure": {"cell": {"a": 7.388, "b": 13.424, "c": 7.46, "beta": 105.64}, "sites": [["Ba", "2a", 0.1148, 0, 0.2639], ["Ba", "2a", 0.163, 0.2163, 0.7048], ["P", "2a", 0.009, 0.7818, 0.8253], ["P", "2a", 0.0643, 0.4972, 0.2775], ["P", "2a", 0.3864, 0.6918, 0.8448], ["P", "2a", 0.3905, 0.4778, 0.8564], ["P", "2a", 0.3994, 0.7827, 0.4983], ["P", "2a", 0.4789, 0.4688, 0.2765], ["O", "2a", 0.0383, 0.3805, 0.3032], ["O", "2a", 0.0188, 0.2998, 0.9891], ["O", "2a", 0.0595, 0.5474, 0.4532], ["O", "2a", 0.0618, 0.0365, 0.8984], ["O", "2a", 0.0813, 0.1991, 0.2996], ["O", "2a", 0.2039, 0.821, 0.4327], ["O", "2a", 0.2272, 0.4104, 0.7952], ["O", "2a", 0.2374, 0.7727, 0.8556], ["O", "2a", 0.2759, 0.5082, 0.2533], ["O", "2a", 0.2939, 0.5879, 0.8676], ["O", "2a", 0.3691, 0.0316, 0.6132], ["O", "2a", 0.3971, 0.6903, 0.6374], ["O", "2a", 0.4319, 0.2077, 0.0205], ["O", "2a", 0.4638, 0.9859, 0.2433], ["O", "2a", 0.4726, 0.3598, 0.3478], ["O", "2a", 0.4964, 0.4574, 0.0725], ["O", "2a", 0.4905, 0.2532, 0.6297]], "relaxed_in": "r²SCAN", "starting_structure": "a calculated one from the Materials Project"}, "values": {"band_gap_eV": 7.44, "gap_type": "direct", "valence_top_at": "Γ", "conduction_bottom_at": "Γ", "least_direct_gap_eV": 7.44, "band_gap_with_spin_orbit_eV": 7.44}, "ground_state": {"method": "r²SCAN", "program": "dft", "energy_above_hull_meV_per_atom": 0, "band_gap_eV": 6.26, "magnetic_order": "none"}, "notes_on_the_results": {"notes": ["Spin–orbit coupling doesn't change the gap in r²SCAN on this structure, and so is taken not to change HSE06's.", "The remaining notes are on the crystal's structure and ground state.", "Learned potentials relaxed some other structures of this formula and put them higher, and DFT didn't calculate them, so one may still be lower."], "on_the_method": {"known_error": "In our tests on 19 crystals other than halides to which it gave over 6 eV, HSE06 missed the measured gap, mostly an edge of absorption, by 0.65 eV on average, and was usually too narrow."}}, "run_times": {"this_property": ["HSE06 single point with band energies (50 atoms, 12 k-points, bands at 6 k-points): 49 s on 32 vCPUs (AMD EPYC).", "r²SCAN+SOC single point with band energies (50 atoms, 12 k-points, with a search for the band edges over many further k-points): 9.7 min on 16 vCPUs (AMD EPYC).", "Together these used 3.0 vCPU-hours.", "Of these, the runs added for a study of the band edges with spin–orbit coupling (methods run: r²SCAN+SOC) used 2.6 vCPU-hours.", "A calculation may also rest on runs that weren't added for it."]}}